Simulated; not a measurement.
{"formula": "Sr7TiN6", "space_group": "Pbcn", "property": "Bader charges", "method": {"name": "r²SCAN, with Bader's analysis of the density", "program": "our DFT code", "known_error": "In our tests on over 100 crystals, our DFT code's and VASP's mean charges of an element differed by 0.01 e in the median, and by about 0.3 e at most, in perchlorates, where our DFT code's match a calculation with all the electrons."}, "notes": ["Sites are numbered by element in the order of the structure's list, and are given only where an element's atoms differ by 0.05 e or more.", "A Bader charge is not an oxidation state: in a salt it's usually smaller, and in an alloy it also counts how the atoms share the space.", "Our own script averages the atoms' charges, and gives any maximum of the density on a bond between two like atoms of a non-metal or metalloid to those atoms.", "The remaining notes are on the crystal's structure and ground state.", "The gap in r²SCAN is typically 20 to 30% too narrow, by our tests."], "structure": {"cell": {"a": 11.635, "b": 6.632, "c": 13.859}, "sites": [["Sr", "4c", 0, 0.0566, 0.25], ["Sr", "8d", 0.0369, 0.2345, 0.5219], ["Sr", "8d", 0.2063, 0.3909, 0.1201], ["Sr", "8d", 0.233, 0.3398, 0.8731], ["Ti", "4c", 0, 0.5627, 0.25], ["N", "8d", 0.0551, 0.3913, 0.3531], ["N", "8d", 0.1255, 0.2621, 0.7072], ["N", "8d", 0.1649, 0.0912, 0.9974]], "relaxed_in": "r²SCAN", "starting_structure": "a calculated one from the Materials Project"}, "values": {"mean_charges_e": {"Sr": 1.38, "Ti": 1.88, "N": -1.93}, "charges_of_unlike_sites_e": {"N1": -1.89, "N2": -1.9, "N3": -1.98}, "mean_basin_volumes_Å3": {"Sr": 19.0, "Ti": 8.7, "N": 20.9}}, "ground_state": {"method": "r²SCAN", "program": "our DFT code", "energy_above_hull_meV_per_atom": 0, "magnetic_order": "none"}, "run_times": {"this_property": ["Our DFT code, r²SCAN single point with Bader charges (56 atoms, 40 k-points): 44 s on 16 vCPUs (AMD EPYC)."]}}